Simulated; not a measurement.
{"formula": "KBiGe2Cl8", "space_group": "P-1", "property": "relaxed structure and formation energy", "method": {"name": "r²SCAN+rVV10", "program": "dft"}, "notes": ["A learned potential took the relaxation's first steps, and DFT finished it. No distortion of lower symmetry was looked for, except any that an order of spins or orbitals brings, so the crystal may be unstable against one.", "The values with spin–orbit coupling rest on a further run, with no atom moved. All the others leave it out. In our tests on four compounds of Pb, formation energies lay 0.12 eV per atom below measured enthalpies on average without the coupling, and 0.03 below with it.", "The hull is built from a list of measured and predicted phases of these elements, in the same method. Most of those were relaxed by a learned potential and then loosely by DFT, which in a few left the potential's cell as it was.", "Without spin–orbit coupling, which lowers free atoms of Tl, Pb, Bi and Po, the cohesive energy is too high.", "A label such as Cl1 counts that element's sites, in the structure's order.", "Our list of phases has no other structure of this formula, so none was compared.", "Without spin–orbit coupling, the gap in r²SCAN+rVV10 of a compound of Pb, Bi or Po can be far wider than the real one, as it is in PbTe and Bi₂Te₃.", "With spin–orbit coupling a gap in r²SCAN+rVV10 is usually too narrow, so it needn't be nearer the real one than the gap without."], "structure": {"cell": {"a": 6, "b": 6.705, "c": 8.822, "alpha": 85.18, "beta": 87.99, "gamma": 88.39}, "sites": [["K", "1a", 0, 0, 0], ["Bi", "1b", 0, 0, 0.5], ["Ge", "2i", 0.4859, 0.4729, 0.251], ["Cl", "2i", 0.2339, 0.8215, 0.2812], ["Cl", "2i", 0.2523, 0.3401, 0.4644], ["Cl", "2i", 0.2796, 0.8645, 0.7255], ["Cl", "2i", 0.2588, 0.3738, 0.0696]], "relaxed_in": "r²SCAN+rVV10", "before_relaxation": {"source": "a calculated one from the Alexandria database", "space_group": "P-1", "cell": {"a": 6.405, "b": 6.922, "c": 8.977, "alpha": 87.05, "beta": 89.18, "gamma": 85.92}, "sites": [["K", "1a", 0, 0, 0], ["Bi", "1b", 0, 0, 0.5], ["Ge", "2i", 0.4597, 0.4535, 0.2604], ["Cl", "2i", 0.2159, 0.8057, 0.2852], ["Cl", "2i", 0.2457, 0.3167, 0.462], ["Cl", "2i", 0.2678, 0.8597, 0.7226], ["Cl", "2i", 0.2794, 0.3538, 0.0621]]}}, "values": {"formation_energy_eV_per_atom": -1.242, "energy_above_hull_meV_per_atom": 55, "cohesive_energy_eV_per_atom": 3.08, "band_gap_eV": 2.92, "gap_is_direct": false, "least_direct_gap_eV": 3.19, "density_g_per_cm3": 3.18, "volume_Å3_per_atom": 29.44, "magnetic_order": "none", "formation_energy_with_spin_orbit_eV_per_atom": -1.206, "band_gap_with_spin_orbit_eV": 2.18, "least_direct_gap_with_spin_orbit_eV": 2.4, "dimensions_of_bonding": 3, "is_polar": false, "nearest_neighbours_Å": {"Ge–Cl": 2.29, "Bi–Cl": 2.69, "K–Cl": 3.03}, "neighbours": {"K": "6 Cl (2 at 3.03, 2 at 3.08 and 2 at 3.10 Å) [KCl₆ octahedron, angles 74 to 106°]", "Bi": "6 Cl (2 at 2.69, 2 at 2.73 and 2 at 2.76 Å) [BiCl₆ octahedron, angles 86 to 94°]", "Ge": "4 Cl at 2.29 to 2.77 Å [GeCl₄, all to one side, with angles of 84 to 170°; 2 more Cl at 3.27 to 3.36 Å]", "Cl1 and Cl3": "1 Bi at 2.69 to 2.73 Å, 1 Ge at 2.63 to 2.77 Å and 1 K at 3.03 to 3.08 Å", "Cl2": "1 Ge at 2.43 Å and 1 Bi at 2.76 Å (Ge–Cl–Bi 131°)", "Cl4": "1 Ge at 2.29 Å and 1 K at 3.10 Å"}, "lowest_mixture_of_other_formulas": [{"formula": "GeCl4", "space_group": "P2_1/c", "share_of_atoms": 0.417, "formation_energy_eV_per_atom": -1.155, "structure_is_from": "the Materials Project"}, {"formula": "K2BiCl5", "space_group": "Pnma", "share_of_atoms": 0.333, "formation_energy_eV_per_atom": -1.835, "structure_is_from": "Alexandria"}, {"formula": "BiCl3", "space_group": "Cmc2_1", "share_of_atoms": 0.167, "formation_energy_eV_per_atom": -1.23, "structure_is_from": "our own calculations"}, {"formula": "Ge", "share_of_atoms": 0.083}], "energy_above_that_mixture_meV_per_atom": 55}, "notes_on_the_results": {"notes": ["Through its 6 Cl, Bi shares corners with 6 Ge. Through its 4 Cl, Ge shares corners with 3 Bi. That count leaves out K.", "The formation energy is relative to bcc K, rhombohedral Bi, diamond Ge and Cl₂ molecules.", "No moments survive from a start with parallel spins.", "The band gap is indirect, from the zone-boundary point k = (0, 0, 0.5) to the zone-boundary point k = (0, 0.5, 0). The least direct gap lies at a point near k = (0.06, 0.1, 0.39). Here k is in the reciprocal axes of the conventional cell."], "on_the_method": {"known_error": "On compounds with a large volume per atom in our tests, it missed measured formation enthalpies by 0.06 eV per atom and volumes by 1.7% on average. Its competing phases and elements may have used any of our builds. Put on one zero, their energies agreed within 0.13 meV per atom in nine of ten, but about one magnetic run in fifty ended in another state."}}, "run_times": {"relaxation_and_ground_state": ["The learned potential PET-MAD, first guess at the structure, which DFT may not use (12 atoms): 12 s on 4 vCPUs (Intel Xeon).", "r²SCAN+rVV10 single point (12 atoms, 24 k-points, spin-polarised): 7 s on 16 vCPUs (Intel Xeon).", "r²SCAN+rVV10 single point (12 atoms, 18 k-points): 10 s on 4 vCPUs (Intel Xeon).", "r²SCAN+rVV10 relaxation, 2 runs (12 atoms): 19 s (120 k-points, 2 steps) and 25 s (24 k-points, 10 steps) on 16 vCPUs (Intel Xeon).", "r²SCAN+rVV10 single point with band energies, 4 runs (12 atoms, 32 k-points): from 6 s (bands at 30 k-points) to 18 s (bands at 105 k-points) on 16 vCPUs (Intel Xeon), summing to 45 s.", "r²SCAN+rVV10+SOC single point with band energies, 2 runs (12 atoms, 18 k-points): 12 s (bands at 14 k-points) and 16 s (with a search for the band edges over many further k-points) on 16 vCPUs (Intel Xeon).", "Together these used 35 vCPU-minutes."]}}